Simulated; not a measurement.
{"reaction": "[Hf(OH)₄(H₂O)₂] + NH₂OH ⇌ [Hf(NH₂O)(OH)₃(H₂O)₂] + H₂O", "what": "Exchange of hydroxide, oxide or water for NH₂OH, to give Hf(IV) with 1 × hydroxylamine, at a net charge of 0", "ligand": {"name": "hydroxylamine", "as_a_neutral_molecule": "NH₂OH", "SMILES_without_its_movable_protons,_and_with_its_donors_numbered": "[NH2:1][O-:2]"}, "about": "An equilibrium in water at 25 °C and infinite dilution, of the sort that decides what wet etches, cleans and polishes dissolve and keep in solution. A complex here has one central atom, and is given in its lowest form found, with whatever number of bound waters that has. Ions and ligands are crossed to fill series, so many of these species would really precipitate, polymerise or react further, or form too slowly to be seen, and none of that is considered.", "series": ["Exchange of hydroxide, oxide or water for NH₂OH, to give M(IV) with 1 × hydroxylamine, at a net charge of 0", "Exchange of hydroxide, oxide or water for L, with a charge of 0, to give Hf(IV) with 1 × L, at a net charge of 0", "Exchange of hydroxide, oxide or water for NH₂OH, to give Hf(IV) with n × hydroxylamine, at a net charge of 0", "Exchange of hydroxide, oxide or water for NH₂OH, to give Hf(IV) with 1 × hydroxylamine, at a net charge of q"], "method": {"solvent": "There are two models of the water, both inside a continuum. The fuller one gives each solute 12 explicit outer waters, beyond any that are bound to its centre. The other has no outer waters. The continuum has no hydrogen bonds, and hydrates small or highly charged ions too weakly, so without outer waters a reaction that neutralises charge is often too favourable by many powers of ten.", "structures": "The learned potential OrbMol-v2, with a cheap continuum and corrections from DFT, searched the number of bound waters, the donors, the protons' places, the shape and the conformation. The lowest forms were then relaxed in B3LYP-D4 by PySCF, in C-PCM water with SMD's radii, with def2-SVP on H to F, def2-TZVP on heavier atoms (less the main groups' f functions), and diffuse functions on N, chalcogens and halogens. They were ranked by their free energy in ωB97M-V, the main method, less 8 kJ/mol for each bound water, which is our estimate of its gain from outer waters. The lowest was given outer waters, as were any close second and any likely form with one or two more bound waters, which may last only among outer ones. The lowest of those was then taken, by that method and the potential's vibrations, or by DFT's own where those were in doubt. It's used in every method. The model with no outer waters uses the form from which that cluster was begun, which needn't be its own lowest. Except under its clusters, a species is described below as it is with no outer waters.", "outer_waters": "The learned potential searched about 250 arrangements of the outer waters on that form, and B3LYP-D4 relaxed the whole of the likeliest cluster in which the solute keeps its protons and ligands. Its vibrations are from one-sided differences of DFT's forces, less the potential's estimate of their anharmonic error. A solute X has the chemical potential of X(H₂O)₁₂, less that of (H₂O)₁₂ at a twelfth of the liquid's concentration. One minimum so stands for the liquid's many arrangements. Bound waters may come off as it relaxes, which leaves more than 12 outer ones, and those further ones are subtracted at water's own chemical potential. The solute's conformation isn't searched again among the waters, so it may keep an inner hydrogen bond that they would really open. A free ligand, or an ion with only water's ligands, usually has the mean of two or three independent searches. Any CCSD(T) value with outer waters is ωB97M-V's, plus what CCSD(T) changes in the reaction without them, in which each proton is for this counted as H₃O⁺ less H₂O. There is none if a species has another form among the waters.", "free_energies": "All methods share the terms for nuclear motion: a rigid rotor with B3LYP-D4's unscaled harmonic vibrations, from differences of its forces, with Grimme's free-rotor entropy for modes under about 100 cm⁻¹. Small imaginary wavenumbers, which waters' nearly free turns often give, count as real. The terms include the spin's multiplicity and the symmetry number, which for a complex and its clusters is that of its donors on the nearest ideal polyhedron, halved if it's chiral and its ligand isn't. A linear complex has the whole molecule's, if that is larger. Other forms, conformers and orbital degeneracy aren't counted. Solutes are at 1 mol/L, and water is the pure liquid.", "stand_ins": "So it searched again, with a closed-shell element standing in for the centre, for the outer waters of [Hf(OH)₄(H₂O)₂], and for the outer waters of [Hf(NH₂O)(OH)₃(H₂O)₂]. DFT relaxed both results with the real element, and the second was taken if it was clearly lower or a new form.", "energies": "Final energies are single points by PySCF, in the def2-TZVPD basis with density fitting, in SMD's continuum of water at 25 °C, with SMD18's radii for Br and I and at least 2 Å for each metal. Elements past Kr have def2's scalar-relativistic core potentials, and there is no other relativity, no spin–orbit coupling and no counterpoise correction. The second continuum is C-PCM, with 1.2 times the van der Waals radii (1.32 Å for H, and at least 2.4 Å for metals) and no surface tensions. The values in a vacuum are on the same structures. There most ions with two or more negative charges don't bind their last electrons, which only the basis holds in. CCSD(T) is a composite estimate of its basis limit in a vacuum, with ωB97M-V's solvation energy added: Hartree–Fock in quadruple zeta, MP2's correlation extrapolated from triple and quadruple zeta (both by PySCF), and Psi4's DLPNO-CCSD(T) less its local MP2 in triple zeta, with its normal cut-offs, but for a tight one on pairs and looser ones on triples. The bases are jun-cc-pV(n+d)Z for H, B to F and Al to Cl, cc-pwCVnZ for the d block, and aug-cc-pwCVnZ less its highest diffuse shell for the heavier p block, with core potentials from Cu on. The d block's outer cores and the heavier p block's d shells are correlated, and other cores are frozen. On 14 small reactions of ours, the local approximation was 0.014 eV (0.6% of their mean size) from canonical CCSD(T) on average, and at most 0.04 eV (3%), and bound every complex a little too weakly.", "water": "With outer waters, a water molecule's chemical potential is the step from (H₂O)₁₂ to (H₂O)₁₃, by the means of about 16 searches of each. Without them, it's that of one molecule in the continuum, at 55.34 mol/L.", "properties": "Charges, spins and Wiberg's bond orders are of ωB97M-V's orbitals in SMD, in intrinsic atomic orbitals that are built on the free atoms' Hartree–Fock orbitals. The frontier levels are that calculation's too, where the lowest empty one is often a diffuse state, and the dipole is about the centre of mass.", "tests": "Of 464 species that were searched again with twice the starts, 13 came out over 14 kJ/mol lower with outer waters, which is 2.5 powers of ten in a constant, and 13 as much higher. The largest fall was 25 kJ/mol. Of 925 searches of outer waters on ions that had several, 1 ended over 25 kJ/mol above their middle one, or the lower of two. Such a stray is left out, but wouldn't be noticed in a complex with a ligand, which nearly always has only one. In 189 reactions with no outer waters, ωB97M-V/def2-QZVPPD was 2.9 kJ/mol from the main method on average (4.2% of their free energies' mean size). In 189 reactions with no outer waters, ωB97M-V by Psi4 was 0.9 kJ/mol from the main method on average (1.3% of their free energies' mean size).", "runs": "The runs below include those on rival forms, whose warnings needn't apply to the forms that are used."}, "results": [{"model": "with 12 outer waters", "equation": "[Hf(OH)₄(H₂O)₂] + NH₂OH ⇌ [Hf(NH₂O)(OH)₃(H₂O)₂] + H₂O", "known_error": "We found too few measured constants of this sort to check it. As a rough guide, this is the check of our binding constants. Against 553 binding constants that were measured, or follow from measured constants, ωB97M-V's values with 12 outer waters were 2.5 powers of ten off on average (50% of their mean size), with a mean error of +1.8.", "scatter": "Independent searches of one solute's outer waters scatter by about 6 kJ/mol, which here is a standard deviation of about 1.3 in the value.", "log₁₀ K of exchange": {"ωB97M-V": 5.6, "PBE0-D3(BJ)": 6.0, "r²SCAN-D4": 6.1, "CCSD(T)": 6.2}, "agreement": "The 4 methods agree in sign, and span 0.6, or 11% of ωB97M-V's value. They share the structures and the model of the water, whose errors aren't in that spread."}, {"model": "with no outer waters", "equation": "[Hf(OH)₄(H₂O)₂] + NH₂OH ⇌ [Hf(NH₂O)(OH)₃(H₂O)₂] + H₂O", "known_error": "We found too few measured constants of this sort to check it. As a rough guide, this is the check of our binding constants. Against 553 binding constants that were measured, or follow from measured constants, ωB97M-V's values with no outer waters were 9.3 powers of ten off on average (185% of their mean size), with a mean error of +9.3.", "log₁₀ K of exchange": {"ωB97M-V": 2.4, "PBE0-D3(BJ)": 2.6, "r²SCAN-D4": 3.3, "LC-ωPBE-D3(BJ)": 2.6, "CCSD(T)": 3.1}, "agreement": "The 5 methods agree in sign, and span 0.9, or 37% of ωB97M-V's value. They share the structures and the model of the water, whose errors aren't in that spread.", "in_another_continuum": {"ωB97M-V in C-PCM": 1.9}}], "free_energy's_parts_kJ_per_mol": {"ωB97M-V energy in a vacuum": -70.7, "ωB97M-V SMD solvation": 34.5, "B3LYP-D4 nuclear motion, with spin and symmetry": 22.3, "total with no outer waters": -13.9, "ωB97M-V change to the model with outer waters": -18.0, "total with 12 outer waters": -31.9}, "second_search": {"about": "The species were searched again, with twice the starts and other random numbers, and their outer waters once more. The record's other values are the first search's.", "equation": "[Hf(OH)₄(H₂O)₂] + NH₂OH ⇌ [Hf(NH₂OH)(OH)₄(H₂O)] + H₂O", "ωB97M-V's log₁₀ K of exchange": {"with 12 outer waters": 0.3, "with no outer waters": 1.4}, "ωB97M-V_free_energy_above_the_first_search's_form_with_no_outer_waters_kJ_per_mol": {"[Hf(OH)₄(H₂O)₂]": -3.9, "NH₂OH": 0.0, "[Hf(NH₂O)(OH)₃(H₂O)₂]": 2.0}}, "species": [{"species": "[Hf(OH)₄(H₂O)₂]", "spin": "singlet", "coordination_number": 6, "shape": "distorted octahedral", "opposite_each_other": ["H₂O and OH", "H₂O and OH", "OH and OH"], "bonds_to_the_centre": [{"donor": "OH", "B3LYP-D4_lengths_Å": [2.021, 2.024, 2.038, 2.04], "ωB97M-V_bond_orders": [0.82, 0.81, 0.76, 0.76]}, {"donor": "H₂O", "B3LYP-D4_lengths_Å": [2.356, 2.368], "ωB97M-V_bond_orders": [0.29, 0.28]}], "ωB97M-V_charges_e": {"Hf": 1.69, "H₂O, on average": 0.17, "OH, on average": -0.51}, "most_positive_proton": {"on": "O", "ωB97M-V_charge_e": 0.435, "B3LYP-D4_bond_length_Å": 0.971}, "ωB97M-V_levels_eV": {"highest filled": -10.552, "lowest empty": 0.599}, "ωB97M-V_dipole_D": 15.72, "ωB97M-V_SMD_solvation_energy_kJ_per_mol": -217.2, "CCSD_T1_diagnostic": 0.015, "B3LYP-D4_zero_point_energy_kJ_per_mol": 253.5, "symmetry_number": 2, "searched": {"relaxations by the learned potential": 264, "constitutions ranked by DFT": 9, "forms that DFT began to relax": 6}, "other_forms": [{"form": "[Hf(OH)₄(H₂O)]", "spin": "singlet", "shape": "trigonal bipyramidal", "donors": {"OH": 4, "H₂O": 1}, "free_energy_above_it_with_no_outer_waters_kJ_per_mol": {"ωB97M-V": 10.7, "PBE0-D3(BJ)": 4.7, "r²SCAN-D4": 11.2, "LC-ωPBE-D3(BJ)": 7.1}}], "its_clusters_with_outer_waters": [{"hydrogen_bonds_given_to_the_outer_waters": 7, "hydrogen_bonds_taken_from_them": 5, "ωB97M-V_charge_on_them_e": 0.03, "B3LYP-D4_bonds_to_the_centre_Å": {"OH": [1.998, 2.036, 2.067, 2.097], "H₂O": [2.283, 2.369]}, "ωB97M-V_chemical_potential_less_that_with_no_outer_waters_kJ_per_mol": -18.2}, {"hydrogen_bonds_given_to_the_outer_waters": 8, "hydrogen_bonds_taken_from_them": 5, "ωB97M-V_charge_on_them_e": 0.0, "B3LYP-D4_bonds_to_the_centre_Å": {"OH": [2.013, 2.021, 2.071, 2.114], "H₂O": [2.293, 2.334]}, "ωB97M-V_chemical_potential_less_that_with_no_outer_waters_kJ_per_mol": -17.4}, {"hydrogen_bonds_given_to_the_outer_waters": 6, "hydrogen_bonds_taken_from_them": 4, "ωB97M-V_charge_on_them_e": 0.13, "B3LYP-D4_bonds_to_the_centre_Å": {"OH": [2.0, 2.057, 2.061, 2.087], "H₂O": [2.28, 2.326]}, "ωB97M-V_chemical_potential_less_that_with_no_outer_waters_kJ_per_mol": -18.5}]}, {"species": "NH₂OH", "spin": "singlet", "the_ligands'_movable_protons_are_on": {"O on N": 1}, "most_positive_proton": {"on": "O", "ωB97M-V_charge_e": 0.421, "B3LYP-D4_bond_length_Å": 0.969}, "ωB97M-V_most_negative_donor's_charge_e": -0.55, "ωB97M-V_levels_eV": {"highest filled": -10.035, "lowest empty": 1.509}, "ωB97M-V_dipole_D": 0.78, "ωB97M-V_SMD_solvation_energy_kJ_per_mol": -21.9, "CCSD_T1_diagnostic": 0.0104, "B3LYP-D4_zero_point_energy_kJ_per_mol": 104.1, "symmetry_number": 1, "searched": {"relaxations by the learned potential": 132, "constitutions ranked by DFT": 2, "forms that DFT began to relax": 3}, "its_clusters_with_outer_waters": [{"hydrogen_bonds_given_to_the_outer_waters": 2, "hydrogen_bonds_taken_from_them": 2, "ωB97M-V_charge_on_them_e": -0.06, "ωB97M-V_chemical_potential_less_that_with_no_outer_waters_kJ_per_mol": 6.5}, {"hydrogen_bonds_given_to_the_outer_waters": 2, "hydrogen_bonds_taken_from_them": 2, "ωB97M-V_charge_on_them_e": -0.05, "ωB97M-V_chemical_potential_less_that_with_no_outer_waters_kJ_per_mol": 9.8}, {"hydrogen_bonds_given_to_the_outer_waters": 1, "hydrogen_bonds_taken_from_them": 2, "ωB97M-V_charge_on_them_e": -0.06, "ωB97M-V_chemical_potential_less_that_with_no_outer_waters_kJ_per_mol": 15.2}]}, {"species": "[Hf(NH₂O)(OH)₃(H₂O)₂]", "spin": "singlet", "coordination_number": 7, "shape": "distorted pentagonal bipyramidal", "opposite_each_other": ["H₂O and O on N of NH₂O", "H₂O and OH", "H₂O and amine N of NH₂O", "OH and OH"], "bonds_to_the_centre": [{"donor": "O on N of NH₂O", "B3LYP-D4_lengths_Å": [2.085], "ωB97M-V_bond_orders": [0.62]}, {"donor": "amine N of NH₂O", "B3LYP-D4_lengths_Å": [2.272], "ωB97M-V_bond_orders": [0.38]}, {"donor": "OH", "B3LYP-D4_lengths_Å": [2.05, 2.052, 2.072], "ωB97M-V_bond_orders": [0.75, 0.75, 0.68]}, {"donor": "H₂O", "B3LYP-D4_lengths_Å": [2.35, 2.365], "ωB97M-V_bond_orders": [0.3, 0.28]}], "ωB97M-V_charges_e": {"Hf": 1.65, "NH₂O": -0.38, "H₂O, on average": 0.17, "OH, on average": -0.54}, "most_positive_proton": {"on": "O", "ωB97M-V_charge_e": 0.435, "B3LYP-D4_bond_length_Å": 0.971}, "ωB97M-V_levels_eV": {"highest filled": -9.764, "lowest empty": 0.674}, "ωB97M-V_dipole_D": 9.54, "ωB97M-V_SMD_solvation_energy_kJ_per_mol": -173.8, "CCSD_T1_diagnostic": 0.0148, "B3LYP-D4_zero_point_energy_kJ_per_mol": 304.4, "symmetry_number": 1, "searched": {"relaxations by the learned potential": 528, "constitutions ranked by DFT": 65, "forms that DFT began to relax": 15}, "other_forms": [{"form": "[Hf(NH₂OH)(OH)₄(H₂O)]", "spin": "singlet", "shape": "octahedral", "donors": {"O on N of NH₂OH": 1, "OH": 4, "H₂O": 1}, "the_ligands'_movable_protons_are_on": {"amine N": 1}, "free_energy_above_it_with_no_outer_waters_kJ_per_mol": {"ωB97M-V": -2.3, "PBE0-D3(BJ)": -6.3, "r²SCAN-D4": -2.4, "LC-ωPBE-D3(BJ)": -6.2}}, {"form": "[Hf(NH₂O)(OH)₃(H₂O)]", "spin": "singlet", "shape": "trigonal prismatic", "donors": {"amine N of NH₂O": 1, "O on N of NH₂O": 1, "OH": 3, "H₂O": 1}, "free_energy_above_it_with_no_outer_waters_kJ_per_mol": {"ωB97M-V": 8.3, "PBE0-D3(BJ)": 1.3, "r²SCAN-D4": 8.0, "LC-ωPBE-D3(BJ)": 4.5}}], "B3LYP-D4_harmonic_wavenumbers_cm⁻¹": "86 100 122 126 140 145 151 157 164 178 189 199 202 216 266 283 285 346 359 365 401 466 470 504 532 537 557 559 570 582 949 1106 1239 1563 1564 1581 3443 3536 3750 3752 3818 3826 3828 3830 3853", "B3LYP-D4_atoms_Å": "Hf 0.000 0.000 0.000; N 0.528 1.438 -1.677; O -0.511 0.503 -1.958; H 0.171 2.395 -1.760; H 1.302 1.309 -2.336; O 1.608 1.153 1.295; O -1.049 1.534 0.917; O 1.690 -1.075 -0.444; O -0.035 -1.099 2.076; O -1.419 -1.464 -0.212; H 1.252 1.724 1.996; H -1.855 -1.554 -1.070; H -0.839 -1.625 2.225; H -1.978 1.626 0.662; H 2.607 -0.876 -0.213; H 2.308 0.624 1.710; H 0.072 -0.546 2.868", "forms_compared_with_outer_waters": {"about": "Each is from its own search, and as DFT left it. Their free energies are by ωB97M-V and the learned potential's vibrations, and are unsure by about 10 kJ/mol. ", "forms": [{"form": "[Hf(NH₂O)(OH)₃(H₂O)₂]", "spin": "singlet", "shape": "pentagonal bipyramidal", "donors": {"amine N of NH₂O": 1, "O on N of NH₂O": 1, "H₂O": 2, "OH": 3}, "free_energy_kJ_per_mol": 0}, {"form": "[Hf(NH₂OH)(OH)₄(H₂O)]", "spin": "singlet", "shape": "octahedral", "donors": {"O on N of NH₂OH": 1, "OH": 4, "H₂O": 1}, "the_ligands'_movable_protons_are_on": {"amine N": 1}, "free_energy_kJ_per_mol": 35}]}, "its_clusters_with_outer_waters": [{"hydrogen_bonds_given_to_the_outer_waters": 6, "hydrogen_bonds_taken_from_them": 7, "ωB97M-V_charge_on_them_e": -0.19, "B3LYP-D4_bonds_to_the_centre_Å": {"O on N of NH₂O": [2.109], "amine N of NH₂O": [2.261], "OH": [2.069, 2.105, 2.11], "H₂O": [2.267, 2.269]}, "ωB97M-V_chemical_potential_less_that_with_no_outer_waters_kJ_per_mol": -34.6}], "the_first_cluster's_B3LYP-D4_atoms_Å": "Hf 0.000 0.000 0.000; N 0.807 1.705 -1.246; O -0.463 1.212 -1.663; H 0.717 2.693 -0.966; H 1.485 1.609 -2.007; O 1.950 0.232 1.136; O -0.725 1.304 1.433; O 1.115 -1.338 -1.190; O -0.075 -1.652 1.550; O -1.905 -0.789 -0.426; H 1.974 0.648 2.034; H -2.177 -0.742 -1.353; H -0.901 -2.197 1.559; H -1.693 1.405 1.434; H 1.510 -2.098 -0.739; H 2.722 0.604 0.626; H 0.118 -1.385 2.494; O -0.538 0.340 -4.247; H -0.570 0.715 -3.334; H -0.415 -0.623 -4.080; O -2.389 3.082 -1.075; H -2.930 2.577 -0.434; H -1.736 2.409 -1.382; O -0.025 -2.282 -3.447; H -0.824 -2.768 -3.196; H 0.370 -1.972 -2.586; O -0.063 4.444 -0.150; H 0.118 4.179 0.776; H -0.939 4.051 -0.356; O 3.226 -0.322 -2.483; H 3.798 -1.054 -2.757; H 2.437 -0.745 -2.034; O 4.020 1.127 -0.313; H 3.822 0.646 -1.157; H 3.935 2.067 -0.532; O -3.521 1.137 0.672; H -4.379 0.818 0.985; H -3.061 0.354 0.272; O 2.122 1.187 -4.581; H 2.558 0.658 -3.877; H 1.181 0.905 -4.536; O 0.488 -0.902 4.064; H -0.321 -0.704 4.561; H 0.966 -0.043 3.997; O 0.405 3.390 2.485; H -0.209 3.811 3.105; H -0.092 2.595 2.103; O -2.447 -2.898 1.080; H -3.158 -2.682 1.702; H -2.415 -2.132 0.439; O 1.918 1.414 3.579; H 2.752 1.669 4.002; H 1.456 2.253 3.326"}], "run_times": ["a search by a learned potential (OrbMol-v2, with a cheap continuum), with single points by B3LYP-D4 in C-PCM water in PySCF, 4 runs (3 to 23 atoms): 18 to 340 s each on 8 vCPUs (AMD EPYC).", "relaxation of the likeliest forms by B3LYP-D4 in C-PCM water, in PySCF, 8 runs (17 to 21 atoms): 99 to 691 s each on 8 vCPUs (AMD EPYC, Intel Xeon).", "a search by a learned potential (OrbMol-v2, with a cheap continuum), with single points and forces by B3LYP-D4 in C-PCM water in PySCF, 3 runs (20 to 23 atoms): 214 to 460 s each on 8 vCPUs (AMD EPYC, Intel Xeon).", "relaxation of the likeliest forms by B3LYP-D4 in C-PCM water, in PySCF, 3 runs (3 to 5 atoms): 17 to 33 s each on 4 vCPUs (AMD EPYC).", "vibrations by B3LYP-D4 in C-PCM water, in PySCF, 5 runs (3 to 12 atoms): 5 to 464 s each on 4 vCPUs (AMD EPYC, Intel Xeon).", "def2-TZVPD single points in PySCF, in four functionals in SMD water, and in ωB97M-V also in C-PCM and a vacuum, 32 runs (3 to 20 atoms): 11 to 556 s each on 4 vCPUs (AMD EPYC, Intel Xeon).", "vibrations by B3LYP-D4 in C-PCM water, in PySCF, 9 runs (14 to 18 atoms): 145 to 333 s each on 16 vCPUs (AMD EPYC, Intel Xeon).", "a search for forms with more bound waters by a learned potential (OrbMol-v2, with a cheap continuum), with single points by B3LYP-D4 in C-PCM water in PySCF, 4 runs (21 to 23 atoms): 90 to 104 s each on 8 vCPUs (AMD EPYC).", "a search of outer waters by a learned potential (OrbMol-v2, with a cheap continuum), 12 runs (41 to 53 atoms): 506 to 1,061 s each on 32 vCPUs (AMD EPYC, Intel Xeon).", "relaxation with outer waters by B3LYP-D4 in C-PCM water, in PySCF, 20 runs (41 to 53 atoms): 406 to 1,146 s each on 16 vCPUs (AMD EPYC, Intel Xeon).", "a search of outer waters by a learned potential (OrbMol-v2, with a cheap continuum), with a closed-shell stand-in for the centre, 8 runs (51 to 53 atoms): 645 to 1,396 s each on 32 vCPUs (AMD EPYC, Intel Xeon).", "vibrations with outer waters by B3LYP-D4 in C-PCM water, in PySCF, 16 runs (41 to 53 atoms): 777 to 2,496 s each on 32 vCPUs (AMD EPYC, Intel Xeon).", "def2-TZVPD single points in PySCF, in three functionals in SMD water, 8 runs (51 to 53 atoms): 943 to 1,308 s each on 16 vCPUs (AMD EPYC, Intel Xeon).", "def2-TZVPD single points in PySCF, in three functionals in SMD water, 4 runs (41 atoms): 702 to 901 s each on 8 vCPUs (AMD EPYC, Intel Xeon).", "a search by a learned potential (OrbMol-v2, with a cheap continuum), with single points by B3LYP-D4 in C-PCM water in PySCF, 3 runs (5 to 23 atoms): 31 to 320 s each on 16 vCPUs (AMD EPYC).", "a search by a learned potential (OrbMol-v2, with a cheap continuum), with single points and forces by B3LYP-D4 in C-PCM water in PySCF, 3 runs (20 to 23 atoms): 202 to 508 s each on 16 vCPUs (AMD EPYC)."]}